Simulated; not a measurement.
{"formula": "Ag6TiF12", "space_group": "R-3", "property": "a calculation that gave no result", "of": {"calculation": "the phonons' Boltzmann equation", "settings": {"functional": "r2SCAN", "temperature": 300, "grain": 100}}, "method": {"name": "the phonons' Boltzmann equation, for the crystal as relaxed in r²SCAN", "program": "dft"}, "notes": ["The remaining notes are on the crystal's structure and ground state.", "Without a U, r²SCAN can turn an insulating oxide or halide with moments into a metal.", "r²SCAN can give a metal moments that are too large, or that the real one lacks, and can choose the wrong order."], "structure": {"cell": {"a": 10.072, "c": 9.614}, "sites": [["Ag", "18f", 0.0414, 0.2464, 0.65], ["Ti", "3a", 0, 0, 0], ["F", "18f", 0.021, 0.234, 0.3993], ["F", "18f", 0.0558, 0.1742, 0.8899]], "relaxed_in": "r²SCAN", "starting_structure": "a calculated one from the Alexandria database"}, "ground_state": {"method": "r²SCAN", "program": "dft", "energy_above_hull_meV_per_atom": 7, "magnetic_order": "ferromagnetic"}, "notes_on_the_results": {"notes": ["The conductivity isn't settled, since in 2 of the first 2 pairs of displaced supercells the electrons settled with other magnetic moments than the crystal's at rest. The supercells have other k-points and another smearing than the ground state, which can change a metal's moments too.", "The remaining notes are on the crystal's structure and ground state.", "The ground state's Fermi level lies about 0.3 eV below a gap of about 1.8 eV, with 2 holes between them for every 19 atoms."]}, "run_times": {"this_calculation": ["Drawing of randomly displaced supercells: 2 s on 4 vCPUs (Intel Xeon).", "r²SCAN single point, 4 runs (spin-polarised): from 50 s (57 atoms, 3×3×3 k-mesh) to 89 s (95 atoms, 12 k-points) on 16 vCPUs (AMD EPYC), summing to 4.9 min.", "Together these used 79 vCPU-minutes."]}}